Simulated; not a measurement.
{"formula": "Nd2AuP2O", "space_group": "C2/m", "property": "relaxed structure and formation energy", "method": {"name": "r²SCAN", "program": "our DFT code", "known_error": "On compounds of trivalent lanthanides with 4f in the core in our tests, it missed measured volumes by 1.5% and five formation enthalpies by 0.1 eV per atom on average. Its competing phases and elements may have used any of our builds. Put on one zero, their energies agreed within 0.13 meV per atom in nine of ten, but about one magnetic run in fifty ended in another state."}, "notes": ["A learned potential took the relaxation's first steps, and DFT finished it. No distortion of lower symmetry was looked for, except any that an order of spins or orbitals brings, so the crystal may be unstable against one.", "The values with spin–orbit coupling rest on a further run, with no atom moved. All the others leave it out. The coupling's change in the states at the Fermi level is from a coarse mesh of k-points, which in our tests left it up to 0.06 per eV per atom off.", "The hull is built from a list of measured and predicted phases of these elements, in the same method. Most of those were relaxed by a learned potential and then loosely by DFT, which in a few left the potential's cell as it was.", "The states at the Fermi level are averaged over about 0.1 eV.", "A label such as Nd1 counts that element's sites, in the structure's order.", "The formation energy is relative to double hcp Nd, fcc Au, black P (measured enthalpies usually start from red P or else from white P, which lies higher) and O₂ molecules.", "Our list of phases has no other structure of this formula, so none was compared.", "Nd is calculated as trivalent, with its 4f electrons held in the core, so their moment and levels are left out. Its PAW file is pslibrary's, regenerated with an added f projector that was set by agreement with VASP.", "Holding 4f in the core leaves false steps in formation energy from one lanthanide to the next. In our tests against measurement, and relative to La₂O₃, the sesquioxides in plain r²SCAN are bound too weakly by 0.4 eV for each Pr, 0.25 for Nd and 0.1 for Sm, and too strongly by up to 0.1 for Tb to Er and 0.2 for Tm. Gd's and Lu's, with 4f in the valence, are 0.15 and 0.2 too weak on that scale. The steps are smaller in alloys. The energy above the hull mostly cancels these steps. A frozen 4f shell overstates the lanthanides' contraction.", "Its values with spin–orbit coupling are our DFT code's without it, plus the changes that VASP finds in r²SCAN, since our DFT code can't add it with our PAW files that hold 4f electrons in the core."], "caution": "Some of these results are doubtful; see the notes after them.", "values": {"formation_energy_eV_per_atom": -1.863, "energy_above_hull_meV_per_atom": 0, "band_gap_eV": 0.0, "states_at_fermi_level_per_eV_per_atom": 0.07, "unenhanced_sommerfeld_coefficient_mJ_per_K2_per_mol_of_atoms": 0.15, "density_g_per_cm3": 7.72, "volume_Å3_per_atom": 20.19, "magnetic_order_without_4f_moments": "none", "formation_energy_with_spin_orbit_eV_per_atom": -1.857, "band_gap_with_spin_orbit_eV": 0.0, "states_at_fermi_level_with_spin_orbit_per_eV_per_atom": 0.06, "dimensions_of_bonding": 3, "is_polar": false, "nearest_neighbours_Å": {"P–P": 2.21, "Nd–O": 2.37, "Au–P": 2.41}, "neighbours": {"Nd1": "3 O (2 at 2.37 and 1 at 2.39 Å), 4 P (1 at 2.98, 2 at 3.22 and 1 at 3.27 Å) and 2 Au at 3.32 Å [1 more P at 3.78 Å]", "Nd2": "1 O at 2.38 Å, 5 P (2 at 2.98, 2 at 3.02 and 1 at 3.22 Å) and 3 Au (1 at 3.15 and 2 at 3.27 Å) [2 more P at 3.37 Å]", "Au": "3 P (2 at 2.41 and 1 at 2.46 Å) and 5 Nd (1 at 3.15, 2 at 3.27 and 2 at 3.32 Å) [AuP₃ trigonal plane]", "P1": "2 Au at 2.41 Å (123° apart) and 5 Nd at 2.98 to 3.27 Å", "P2": "1 P at 2.21 Å, 1 Au at 2.46 Å (P–P–Au 109°) and 4 Nd (2 at 2.98 and 2 at 3.22 Å)", "O": "4 Nd (2 at 2.37, 1 at 2.38 and 1 at 2.39 Å)"}, "shortest_distances_of_other_pairs_Å": {"Nd–Nd": 3.7}, "lowest_mixture_of_other_formulas": [{"formula": "NdP", "space_group": "Fm-3m", "share_of_atoms": 0.583, "formation_energy_eV_per_atom": -1.793, "structure_is_from": "the Materials Project"}, {"formula": "NdPO4", "space_group": "P2_1/c", "share_of_atoms": 0.25, "formation_energy_eV_per_atom": -3.257, "structure_is_from": "the Materials Project"}, {"formula": "Au", "share_of_atoms": 0.167}], "energy_above_that_mixture_meV_per_atom": -2}, "measured": ["Measured at an unlisted temperature: a = 15.019 Å, b = 4.208 Å, c = 9.903 Å and β = 131.12° (Bartsch et al., Inorganic Chemistry, 2013; COD 4333897). The relaxed volume is 2.8% larger. In the measured cell, the relaxed fractional coordinates put every atom within 0.04 Å of its measured place.", "Measured: volume 19.65 Å³/atom (293 K, diffraction)."], "structure": {"cell": {"a": 15.27, "b": 4.225, "c": 9.926, "beta": 130.83}, "sites": [["Nd", "4i", 0.1326, 0, 0.3132], ["Nd", "4i", 0.1751, 0, 0.7327], ["Au", "4i", 0.4133, 0, 0.1266], ["P", "4i", 0.1456, 0, 0.0261], ["P", "4i", 0.4506, 0, 0.5459], ["O", "4i", 0.2792, 0, 0.631]], "relaxed_in": "r²SCAN", "before_relaxation": {"source": "a measured one from the Crystallography Open Database", "space_group": "C2/m", "cell": {"a": 15.019, "b": 4.208, "c": 9.903, "beta": 131.12}, "sites": [["Nd", "4i", 0.1323, 0, 0.3125], ["Nd", "4i", 0.1737, 0, 0.7314], ["Au", "4i", 0.4117, 0, 0.126], ["P", "4i", 0.1488, 0, 0.0292], ["P", "4i", 0.4508, 0, 0.547], ["O", "4i", 0.28, 0, 0.631]]}}, "notes_on_the_results": {"notes": ["Through its 4 P and 3 O, Nd1 shares a face with 1 Nd, edges with 7 Nd and 2 Au, and corners with 6 Nd and 2 Au. Through its 5 P and 1 O, Nd2 shares a face with 1 Nd, edges with 6 Nd and 1 Au, and corners with 6 Nd (Nd–P–Nd 86 to 177°) and 6 Au. Through its 3 P, Au shares edges with 3 Nd, and corners with 8 Nd and 2 Au (Au–P–Au 123°).", "The relaxed crystal is itself among the listed phases, one from the Materials Project, and the Materials Project or the COD lists a sample in its space group.", "No lower state came from starting with parallel spins.", "It has no gap, as the valence and conduction bands overlap, by at least 0.24 eV.", "In VASP's r²SCAN it has no gap with spin–orbit coupling, as the valence and conduction bands overlap by at least 0.16 eV. Without it there is none, as they overlap by at least 0.24 eV. The two overlaps come from different k-points, so a change in them needn't all be the coupling's.", "Its bands, in r²SCAN, touch or overlap only slightly, and that functional can close a real gap."]}, "run_times": {"relaxation_and_ground_state": ["Our DFT code, r²SCAN single point, 2 runs (12 atoms): 10 s (40 k-points, spin-polarised) and 11 s (135 k-points, light settings) on 4 vCPUs (AMD EPYC).", "Our DFT code, r²SCAN single point, 3 runs (12 atoms): from 6 s (135 k-points, spin-polarised, light settings) to 10 s (375 k-points) on 16 vCPUs (AMD EPYC), summing to 25 s.", "Our DFT code, r²SCAN relaxation, 2 runs (12 atoms): 10 s (160 k-points, 4 steps) and 12 s (81 k-points, 7 steps) on 16 vCPUs (AMD EPYC).", "Our DFT code, r²SCAN single point with band energies, 3 runs (12 atoms, 192 k-points): from 8 s (bands at 30 k-points) to 14 s (bands at 258 k-points) on 16 vCPUs (AMD EPYC), summing to 31 s."]}}